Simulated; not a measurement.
{"formula": "ZrTiZn6", "space_group": "P-6m2", "property": "optical response and colour of a metal", "method": {"name": "r²SCAN", "program": "dft", "known_error": "In our tests on 21 metals, its reflectance near 633 nm missed the measured one by 4 percentage points in the median, but by 19 to 28 in copper, TiN and AuAl₂, and in an earlier test by 38 in VN."}, "notes": ["The spectrum is that of independent particles, without local fields or spin–orbit coupling. The free electrons' damping isn't calculated, but taken as 0.1 eV. The transitions between bands are smeared by 0.1 eV, and their lifetimes, which would smooth peaks and dips, are left out.", "A reflectance is a flat surface's at normal incidence, and the colour is that of its mirror reflection in daylight. They and ε are means over polarisations. The film is free-standing and has that mean ε, and the sunlight is AM1.5G. The sphere is far smaller than the wavelength, and a value for a range is a mean over photon energy. The dip is the lowest clear local minimum from 390 to 750 nm, and its place is only rough.", "The lowest plasmon is taken as the first energy at which ε₁ rises through zero with an ε₂ under 2, or under 5 if that zero is sharp. The strongest peak of energy loss can lie far higher. Over 8 eV ε₁ often grazes zero, so the plasmon can be many eV wide, and another zero could have counted. Its energy hasn't been tested against measurement."], "structure": {"cell": {"a": 5.722, "c": 4.309}, "sites": [["Zr", "1a", 0, 0, 0], ["Ti", "1d", "1/3", "2/3", 0.5], ["Zn", "3j", 0.5024, 0.4976, 0], ["Zn", "3k", 0.8232, 0.1768, 0.5]], "relaxed_in": "r²SCAN", "starting_structure": "a calculated one from the Alexandria database"}, "values": {"unscreened_plasma_energy_of_free_electrons_eV": 3.87, "least_unscreened_plasma_energy_over_polarisations_eV": 3.62, "polarisation_of_plasmon_and_onset": "none, as they are those of the mean ε", "lowest_plasmon_eV": 14.74, "interband_onset_eV": null, "reflectance_percent": {"450 nm": 49, "550 nm": 49, "633 nm": 50, "650 nm": 53}, "permittivity_at_633_nm": {"ε1": -0.44, "ε2": 15}, "dip_in_reflectance": {"wavelength_nm": 600, "reflectance_percent": 47}, "interband_ε2": {"0.5 eV": 37, "0.75 eV": 36, "1 eV": 41, "1.25 eV": 24, "1.5 eV": 26, "2 eV": 15, "3 eV": 14, "5 eV": 16}, "plasmonic_quality_−ε1/ε2_at_633_nm": 0.03, "colour_CIELAB": {"L*": 75, "a*": 0, "b*": 0, "C*": 0}, "sunlight_absorbed_by_an_opaque_piece_percent": 44, "daylight_through_a_10_nm_film_percent": 27, "width_of_hyperbolic_range_eV": 0.0, "absorption_of_a_small_sphere_in_water_um2_per_um3": {"400 to 700 nm": 16, "700 to 1350 nm": 5.2}, "mean_interband_ε2_from_800_to_2500_nm": 33}, "ground_state": {"method": "r²SCAN", "program": "dft", "energy_above_hull_meV_per_atom": 36, "magnetic_order": "none"}, "notes_on_the_results": {"notes": ["The free electrons' plasma energy is 3.87 eV (4.0 across c and 3.6 along c). The mean ε₁ first rises through zero at 0.71 eV, but with an ε₂ of 39 that is too damped to count as a plasmon. The lowest zero that is sharp, or has little loss, is the plasmon at 14.74 eV.", "Up to 8 eV, the mean ε₂ of the transitions between bands has local peaks of 44 at 0.9 eV and 18 at 5.2 eV. It is already over 1 at 0.3 eV, the lowest energy that is looked at, so no onset is given. A clear window, in which it stays under 1 just above the plasmon, is looked for only where the plasmon lies under 5 eV.", "At 633 nm, by axis, ε is −2.0 + 16i across c and 2.6 + 15i along c. Depending on the polarisation, it reflects 52% across c and 47% along c, a contrast of 6 points by the unrounded values.", "Between 0.5 and 5 eV, a small sphere of it in water absorbs with its most prominent peak at 3.84 eV, where its cross-section for each volume is 36 μm² per μm³ and ε is 1.1 + 7.4i for the polarisation that absorbs most. The sphere's plasmon needs ε₁ near −3.5 and a small ε₂.", "From 2.20 eV to 2.95 eV, ε₁ is negative for one polarisation and positive for another, and that is the widest of several such stretches. But to count as hyperbolic it has to be larger in size than ε₂ in both, and no such range is 0.05 eV wide. Within that stretch it comes nearest at 2.89 eV, where ε is −2.3 + 13i across c and 4.3 + 23i along c."]}, "run_times": {"this_property": ["r²SCAN single point with independent-particle optics (8 atoms, 640 k-points, 98 bands, k·p interpolation between the k-points): 71 s on 4 vCPUs (AMD EPYC)."]}}